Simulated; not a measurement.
{"reaction": "SeH(NMe2) → SeH + NMe2", "what": "Loss of NMe2 from (dimethylamido)hydridoselenium as a radical, in the gas", "ligands": {"NMe2": "dimethylamido"}, "about": "Each species is calculated as one uncharged molecule in vacuum, in its lowest form found, whatever its form in a real solid, liquid or vapour. Molecules are chosen to fill series, and some have never been made.", "series": ["Loss of NMe2 from MH(NMe2) as a radical, in the gas", "Loss of X from SeHX as a radical, in the gas", "Loss of NMe2 from Se(NMe2)Z as a radical, in the gas"], "method": {"program": "The DFT code, in Gaussian basis sets, with all electrons and scalar relativity (X2C).", "structures": "Shapes, conformers and spins were searched with the learned potential OrbMol-v2. The lowest few of each spin were then relaxed in PBE0-D3(BJ), which also gave the harmonic vibrations. That used x2c-TZVPPall on C and H, and the energies' basis on other atoms.", "energies": "Single points on those structures, each with a search for lower electronic states, in x2c-TZVPPall (quadruple zeta from K on) with added diffuse functions, and with no counterpoise correction. Open shells are unrestricted, and so is a singlet where that lowers it. Each species has the spin that is lowest in ωB97M-V, which is the main method. ωB97M(2) is a double hybrid.", "CCSD(T)": "On restricted Hartree–Fock orbitals, in x2c-TZVPPall, plus MP2's change on going to x2c-QZVPPall with added diffuse functions. Hf to Hg instead have cc-pwCVTZ-PP and cc-pwCVQZ-PP, with core potentials. The valence is correlated, with any shells just under it, and the rest is frozen. It isn't extrapolated to a complete basis.", "thermal_terms": "An ideal gas at 1 bar, of rigid rotors with PBE0-D3(BJ)'s unscaled harmonic vibrations. The entropy of modes under about 100 cm⁻¹ is damped by Grimme's formula. Only one conformer counts, so entropies and free energies of floppy molecules are rough. All the methods share these terms, and the spin–orbit shift.", "charges_and_bond_orders": "Intrinsic charges and spin populations come from the DFT code's own form of intrinsic atomic orbitals, and bond orders are Wiberg–Mayer indices in similar orbitals.", "spin_orbit_coupling": "Only degenerate radicals' first-order lowering is counted, from their PBE0 orbitals, or for a free atom from the DFT code's built-in PBE atom."}, "check_against_measurements": "This reaction counts as unchecked, as the check had too few cases like it. On 36 measured main-group bond enthalpies (nearly all to H, halogens or alkyls, and none of them to Ga or In), ωB97M-V is off by a mean of 10 kJ/mol (3.1%), and passes the marks that were set beforehand.", "check_of_the_search": "Of 139 random reactions that were searched again, with 2.5 times the effort and other random starts, 0 of 263 species and 2 of 32 saddles came out over 4 kJ/mol lower. The largest fall in a barrier was 41 kJ/mol (13%). The reaction enthalpies moved by a mean of 0.1 kJ/mol (0.04%). That leaves out 1 whose repeat hadn't ended.", "products_less_reactants": {"enthalpy_at_298_K_kJ_per_mol": {"ωB97M-V": 197.1, "PBE0-D3(BJ)": 195.1, "r²SCAN-D4": 182.0, "ωB97M(2)": 210.8, "CCSD(T)": 205.3}, "agreement": "The 5 values agree on its sign. They span 29 kJ/mol, or 15% of ωB97M-V's.", "its_parts_kJ_per_mol": {"ωB97M-V electronic energy": 220.6, "spin–orbit shift": -10.6, "PBE0-D3(BJ) zero-point energy": -18.8, "heating to 298 K": 5.9}, "PBE0-D3(BJ)_entropy_at_298_K_J_per_mol_K": 165, "ωB97M-V_Gibbs_energy_at_1_bar_kJ_per_mol": {"298 K": 148, "500 K": 115, "700 K": 83}, "D3(BJ)_dispersion's_part_of_PBE0's_value_kJ_per_mol": 9.1}, "the_broken_bond_in_PBE0-D3(BJ)": {"ligand": "NMe2", "distances_Å": {"Se–N": 1.839}, "bond_order": 0.97, "relaxed_force_constant_N_per_m": 288, "ligand's_intrinsic_charge_e": -0.17, "ligand's_Bader_charge_e": -0.31, "electronic_energy_to_part_the_unrelaxed_fragments_kJ_per_mol": 221, "their_relaxation_afterwards_kJ_per_mol": {"the rest": 0, "the ligand": -3}}, "ceilings_on_the_rate": {"method": "A rough ceiling, as no path was searched: the equilibrium constant, times the rate at which the two products would rejoin if every collision of hard spheres 5 Å across did so, and at most kT/h. A barrier to rejoining, a change of spin or the need to line up makes the real rate lower, perhaps by powers of ten. It's the forward rate alone, in the high-pressure limit, so a small molecule at a reactor's pressure can be far slower, and a surface far faster. The rates aren't checked against measurements, and an error of 10 kJ/mol changes one 8-fold at 300 °C. The methods share their entropies, whose error can be tenfold too, and isn't in the spread.", "200 °C": {"log10_of_the_rate_per_s": {"ωB97M-V": -3.4, "PBE0-D3(BJ)": -3.1, "r²SCAN-D4": -1.7, "ωB97M(2)": -4.9, "CCSD(T)": -4.3}, "spread_across_methods_in_powers_of_ten": 3.2, "in_ωB97M-V": {"set_by": "the products' parting", "ΔH_kJ_per_mol": 197, "log10_of_the_prefactor_of_exp(−ΔH/RT)_per_s": 18.4}}, "300 °C": {"log10_of_the_rate_per_s": {"ωB97M-V": 0.4, "PBE0-D3(BJ)": 0.6, "r²SCAN-D4": 1.7, "ωB97M(2)": -0.9, "CCSD(T)": -0.4}, "spread_across_methods_in_powers_of_ten": 2.6, "in_ωB97M-V": {"set_by": "the products' parting", "ΔH_kJ_per_mol": 197, "log10_of_the_prefactor_of_exp(−ΔH/RT)_per_s": 18.3}}, "400 °C": {"log10_of_the_rate_per_s": {"ωB97M-V": 3.0, "PBE0-D3(BJ)": 3.1, "r²SCAN-D4": 4.2, "ωB97M(2)": 1.9, "CCSD(T)": 2.3}, "spread_across_methods_in_powers_of_ten": 2.2, "in_ωB97M-V": {"set_by": "the products' parting", "ΔH_kJ_per_mol": 197, "log10_of_the_prefactor_of_exp(−ΔH/RT)_per_s": 18.2}}}, "species": [{"species": "SeH(NMe2)", "name": "(dimethylamido)hydridoselenium", "formula": "C2H7NSe", "spin": "singlet", "starts_relaxed": {"by the learned potential": 24, "by DFT, until clearly higher": 1}, "in_PBE0-D3(BJ)": {"bonds_to_the_centre": [{"ligand": "H", "count": 1, "distances_Å": {"Se–H": 1.487}, "bond_order": 0.94, "relaxed_force_constant_N_per_m": 302, "ligand's_intrinsic_charge_e": 0.02}, {"ligand": "NMe2", "count": 1, "distances_Å": {"Se–N": 1.839}, "bond_order": 0.97, "relaxed_force_constant_N_per_m": 288, "ligand's_intrinsic_charge_e": -0.17}], "angles_degrees": {"H–Se–N": [99]}, "centre's_charge_e": {"intrinsic": 0.14, "Bader": 0.45}, "dipole_moment_D": 1.41, "highest_filled_level_eV": -6.68, "orbital_gap_eV": 6.3, "zero_point_energy_kJ_per_mol": 236.0, "entropy_at_298_K_J_per_mol_K": 319, "strongest_harmonic_infrared_bands_[cm⁻¹,km/mol]": [[841, 33], [1484, 32], [2279, 60], [2967, 130], [3068, 70]], "atoms_Å": "Se 0.000 0.000 0.000; H 0.649 0.147 -1.331; C 1.862 1.828 0.890; N 0.439 1.640 0.706; C -0.175 2.753 0.013; H 2.279 0.991 1.447; H 2.025 2.745 1.465; H 2.407 1.922 -0.062; H 0.236 2.905 -0.998; H -1.249 2.593 -0.072; H -0.002 3.666 0.590"}}, {"species": "SeH", "name": "selenium monohydride", "formula": "HSe", "spin": "doublet", "⟨S²⟩_in_ωB97M-V": 0.753, "starts_relaxed": {"by the learned potential": 8, "by DFT, until clearly higher": 1}, "in_PBE0-D3(BJ)": {"bonds_to_the_centre": [{"ligand": "H", "count": 1, "distances_Å": {"Se–H": 1.468}, "bond_order": 0.99, "relaxed_force_constant_N_per_m": 346, "ligand's_intrinsic_charge_e": 0.09}], "centre's_charge_e": {"intrinsic": -0.09, "Bader": 0.09}, "centre's_intrinsic_spin_population": 1.02, "dipole_moment_D": 0.48, "highest_filled_level_eV": -6.99, "orbital_gap_eV": 2.6, "zero_point_energy_kJ_per_mol": 14.5, "entropy_at_298_K_J_per_mol_K": 205, "strongest_harmonic_infrared_bands_[cm⁻¹,km/mol]": [[2429, 10]], "atoms_Å": "Se 0.000 0.000 0.000; H -0.220 0.365 1.405"}}, {"species": "NMe2", "name": "dimethylaminyl radical", "formula": "C2H6N", "smiles": "C[N]C", "spin": "doublet", "⟨S²⟩_in_ωB97M-V": 0.754}], "run_times": ["search over shapes, conformers and spins, with the learned potential OrbMol-v2, 3 runs (2 to 11 atoms): 11 to 37 s each on 4 vCPUs (AMD EPYC, Intel Xeon).", "PBE0-D3(BJ) relaxations and vibrations, in the DFT code, 3 runs (2 to 11 atoms): 8 to 122 s each on 4 vCPUs (AMD EPYC).", "single points in four functionals, with PBE0's charges and bond orders, in the DFT code, 3 runs (2 to 11 atoms): 10 to 89 s each on 4 vCPUs (AMD EPYC).", "CCSD(T) in a triple-zeta basis, and MP2 in a quadruple-zeta one, in the DFT code (11 atoms): 25 s on 16 vCPUs (AMD EPYC).", "CCSD(T) in a triple-zeta basis, and MP2 in a quadruple-zeta one, in the DFT code (2 atoms): 4 s on 4 vCPUs (AMD EPYC).", "CCSD(T) in a triple-zeta basis, and MP2 in a quadruple-zeta one, in the DFT code (9 atoms): 28 s on 8 vCPUs (AMD EPYC).", "PBE0-D3(BJ) single points of the two unrelaxed fragments, in the DFT code (2 atoms): 9 s on 4 vCPUs (AMD EPYC)."]}